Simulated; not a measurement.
{"reaction": "Ta(OH) → Ta + OH", "what": "Loss of OH from hydroxotantalum as a radical, in the gas", "ligands": {"OH": "hydroxo"}, "about": "Each species is calculated as one uncharged molecule in vacuum, in its lowest form found, whatever its form in a real solid, liquid or vapour. Molecules are chosen to fill series, and some have never been made.", "series": ["Loss of OH from M(OH) as a radical, in the gas", "Loss of X from TaX as a radical, in the gas", "Loss of OH from Ta(OH)ₙ as a radical, in the gas"], "method": {"program": "The DFT code, in Gaussian basis sets, with all electrons and scalar relativity (X2C).", "structures": "Shapes, conformers and spins were searched with the learned potential OrbMol-v2. The lowest few of each spin were then relaxed in PBE0-D3(BJ), which also gave the harmonic vibrations. That used x2c-TZVPPall on C and H, and the energies' basis on other atoms.", "energies": "Single points on those structures, each with a search for lower electronic states, in x2c-TZVPPall (quadruple zeta from K on) with added diffuse functions, and with no counterpoise correction. Open shells are unrestricted, and so is a singlet where that lowers it. Each species has the spin that is lowest in ωB97M-V, which is the main method. ωB97M(2) is a double hybrid. Its second-order term can fail badly for a partly filled d shell, above all in the first row.", "CCSD(T)": "On restricted Hartree–Fock orbitals, in x2c-TZVPPall, plus MP2's change on going to x2c-QZVPPall with added diffuse functions. Hf to Hg instead have cc-pwCVTZ-PP and cc-pwCVQZ-PP, with core potentials. The valence is correlated, with any shells just under it, and the rest is frozen. It isn't extrapolated to a complete basis. Where CCSD(T)'s reference wasn't Hartree–Fock's lowest determinant, both runs of MP2 kept that reference, by maximum overlap. ", "thermal_terms": "An ideal gas at 1 bar, of rigid rotors with PBE0-D3(BJ)'s unscaled harmonic vibrations. The entropy of modes under about 100 cm⁻¹ is damped by Grimme's formula. Only one conformer counts, so entropies and free energies of floppy molecules are rough. All the methods share these terms, and the spin–orbit shift.", "charges_and_bond_orders": "Intrinsic charges and spin populations come from the DFT code's own form of intrinsic atomic orbitals, and bond orders are Wiberg–Mayer indices in similar orbitals.", "spin_orbit_coupling": "Only degenerate radicals' first-order lowering is counted, from their PBE0 orbitals, or for a free atom from the DFT code's built-in PBE atom."}, "check_against_measurements": "This reaction counts as unchecked, as the check had too few cases like it. On 30 measured transition metals' bond enthalpies (nearly all to F, Cl or methyl, and none of them to Zr or Hf), ωB97M-V is off by a mean of 18 kJ/mol (4.8%), and passes the marks that were set beforehand.", "check_of_the_search": "Of 139 random reactions that were searched again, with 2.5 times the effort and other random starts, 0 of 263 species and 2 of 32 saddles came out over 4 kJ/mol lower. The largest fall in a barrier was 41 kJ/mol (13%). The reaction enthalpies moved by a mean of 0.1 kJ/mol (0.04%). That leaves out 1 whose repeat hadn't ended.", "doubts": ["Ta has a degenerate ground state, whose spin–orbit lowering (about 47 kJ/mol to first order) is treated only roughly, and may be missed in part or wholly. Every method shares that error.", "Some of these results are doubtful; see the notes after them."], "products_less_reactants": {"enthalpy_at_298_K_kJ_per_mol": {"ωB97M-V": 446.4, "PBE0-D3(BJ)": 450.0, "r²SCAN-D4": 453.8, "ωB97M(2)": 459.0, "CCSD(T)": 459.2}, "agreement": "The 5 values agree on its sign. They span 13 kJ/mol, or 3% of ωB97M-V's.", "its_parts_kJ_per_mol": {"ωB97M-V electronic energy": 487.0, "spin–orbit shift": -37.4, "PBE0-D3(BJ) zero-point energy": -6.3, "heating to 298 K": 3.1}, "PBE0-D3(BJ)_entropy_at_298_K_J_per_mol_K": 109, "ωB97M-V_Gibbs_energy_at_1_bar_kJ_per_mol": {"298 K": 414, "500 K": 391, "700 K": 367}, "D3(BJ)_dispersion's_part_of_PBE0's_value_kJ_per_mol": 2.6}, "the_broken_bond_in_PBE0-D3(BJ)": {"ligand": "OH", "distances_Å": {"Ta–O": 1.808}, "bond_order": 1.37, "relaxed_force_constant_N_per_m": 249, "ligand's_intrinsic_charge_e": -0.24, "ligand's_Bader_charge_e": -0.58, "electronic_energy_to_part_the_unrelaxed_fragments_kJ_per_mol": 489, "their_relaxation_afterwards_kJ_per_mol": {"the rest": 0, "the ligand": -1}}, "ceilings_on_the_rate": {"method": "A rough ceiling, as no path was searched: the equilibrium constant, times the rate at which the two products would rejoin if every collision of hard spheres 5 Å across did so, and at most kT/h. A barrier to rejoining, a change of spin or the need to line up makes the real rate lower, perhaps by powers of ten. It's the forward rate alone, in the high-pressure limit, so a small molecule at a reactor's pressure can be far slower, and a surface far faster. The rates aren't checked against measurements, and an error of 10 kJ/mol changes one 8-fold at 300 °C. The methods share their entropies, whose error can be tenfold too, and isn't in the spread.", "200 °C": {"log10_of_the_rate_per_s": {"ωB97M-V": -33.5, "PBE0-D3(BJ)": -33.9, "r²SCAN-D4": -34.3, "ωB97M(2)": -34.9, "CCSD(T)": -34.9}, "spread_across_methods_in_powers_of_ten": 1.4, "in_ωB97M-V": {"set_by": "the products' parting", "ΔH_kJ_per_mol": 447, "log10_of_the_prefactor_of_exp(−ΔH/RT)_per_s": 15.8}}, "300 °C": {"log10_of_the_rate_per_s": {"ωB97M-V": -24.9, "PBE0-D3(BJ)": -25.2, "r²SCAN-D4": -25.6, "ωB97M(2)": -26.0, "CCSD(T)": -26.1}, "spread_across_methods_in_powers_of_ten": 1.2, "in_ωB97M-V": {"set_by": "the products' parting", "ΔH_kJ_per_mol": 447, "log10_of_the_prefactor_of_exp(−ΔH/RT)_per_s": 15.8}}, "400 °C": {"log10_of_the_rate_per_s": {"ωB97M-V": -18.8, "PBE0-D3(BJ)": -19.1, "r²SCAN-D4": -19.4, "ωB97M(2)": -19.8, "CCSD(T)": -19.8}, "spread_across_methods_in_powers_of_ten": 1.0, "in_ωB97M-V": {"set_by": "the products' parting", "ΔH_kJ_per_mol": 446, "log10_of_the_prefactor_of_exp(−ΔH/RT)_per_s": 15.8}}}, "species": [{"species": "Ta(OH)", "name": "hydroxotantalum", "formula": "HOTa", "spin": "triplet", "⟨S²⟩_in_ωB97M-V": 2.094, "spins_tried": ["singlet", "triplet", "quintet"], "electronic_energies_of_other_low_spins_over_this_one_kJ_per_mol": {"quintet": {"ωB97M-V": 59.8, "PBE0-D3(BJ)": 22.6, "r²SCAN-D4": 6.7, "ωB97M(2)": 47.8}, "broken-symmetry singlet (a mixture of spins, with ⟨S²⟩ = 1.04 in ωB97M-V)": {"ωB97M-V": 35.7, "PBE0-D3(BJ)": 27.5, "r²SCAN-D4": -0.8, "ωB97M(2)": 35.5}}, "starts_relaxed": {"by the learned potential": 26, "by DFT, until clearly higher": 9}, "in_PBE0-D3(BJ)": {"bonds_to_the_centre": [{"ligand": "OH", "count": 1, "distances_Å": {"Ta–O": 1.808}, "bond_order": 1.37, "relaxed_force_constant_N_per_m": 249, "ligand's_intrinsic_charge_e": -0.24}], "centre's_charge_e": {"intrinsic": 0.24, "Bader": 0.58}, "centre's_intrinsic_spin_population": 2.09, "dipole_moment_D": 1.93, "highest_filled_level_eV": -4.8, "orbital_gap_eV": 2.95, "zero_point_energy_kJ_per_mol": 28.8, "entropy_at_298_K_J_per_mol_K": 260, "strongest_harmonic_infrared_bands_[cm⁻¹,km/mol]": [[783, 29], [3974, 339]], "atoms_Å": "Ta 0.000 0.000 0.000; O -0.643 1.086 -1.295; H -0.768 1.732 -1.986"}}, {"species": "Ta", "name": "tantalum atom", "formula": "Ta", "spin": "quartet", "⟨S²⟩_in_ωB97M-V": 3.756, "spins_tried": ["doublet", "quartet", "sextet"], "electronic_energies_of_other_low_spins_over_this_one_kJ_per_mol": {"broken-symmetry doublet (a mixture of spins, with ⟨S²⟩ = 1.81 in ωB97M-V)": {"ωB97M-V": 62.1, "PBE0-D3(BJ)": 49.4, "r²SCAN-D4": 23.3, "ωB97M(2)": 63.2}}, "in_PBE0-D3(BJ)": {"centre's_intrinsic_spin_population": 3.0, "dipole_moment_D": 0.0, "highest_filled_level_eV": -5.21, "orbital_gap_eV": 2.86, "zero_point_energy_kJ_per_mol": 0.0, "entropy_at_298_K_J_per_mol_K": 185, "atoms_Å": "Ta 0.000 0.000 0.000"}}, {"species": "OH", "name": "hydroxyl radical", "formula": "HO", "smiles": "[OH]", "spin": "doublet", "⟨S²⟩_in_ωB97M-V": 0.753}], "notes_on_the_results": {"doubts": ["Ta(OH) has a degenerate ground state, whose spin–orbit lowering (about 10 kJ/mol to first order) is treated only roughly, and may be missed in part or wholly. Every method shares that error.", "CCSD(T) is unsure for Ta(OH), whose T1 diagnostic is 0.043.", "The DFT code warned of Ta(OH) in CCSD(T) (reference not lowest), so that method's value is less sure."]}, "run_times": ["search over shapes, conformers and spins, with the learned potential OrbMol-v2, 2 runs (2 to 3 atoms): 10 to 14 s each on 4 vCPUs (Intel Xeon).", "PBE0-D3(BJ) relaxations and vibrations, in the DFT code, 3 runs (1 to 3 atoms): 5 to 1,086 s each on 4 vCPUs (AMD EPYC).", "single points in four functionals, with PBE0's charges and bond orders, in the DFT code, 6 runs (1 to 3 atoms): 8 to 227 s each on 4 vCPUs (AMD EPYC).", "PBE0 single points without and with spin–orbit coupling, in the DFT code, 3 runs (1 to 3 atoms): 4 to 29 s each on 4 vCPUs (AMD EPYC).", "CCSD(T) in a triple-zeta basis, and MP2 in a quadruple-zeta one, in the DFT code, 2 runs (3 atoms): 71 to 129 s each on 8 vCPUs (AMD EPYC, Intel Xeon).", "CCSD(T) in a triple-zeta basis, and MP2 in a quadruple-zeta one, in the DFT code, 2 runs (1 to 2 atoms): 3 to 42 s each on 4 vCPUs (AMD EPYC).", "PBE0-D3(BJ) single points of the two unrelaxed fragments, in the DFT code (1 atoms): 16 s on 4 vCPUs (AMD EPYC)."]}